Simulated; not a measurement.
{"formula": "C12H17OP", "space_group": "P2_1", "property": "refractive index and optical absorption", "method": {"name": "r²SCAN+rVV10 by independent particles, moved to HSE06's gap, without excitons, local fields, phonons or spin–orbit coupling", "program": "dft", "known_error": "In our tests on three crystals of molecules or rare-gas atoms the refractive index was 6 to 9% too high, partly because their relaxed cells are denser than the measured ones."}, "notes": ["Local fields, which are strong in a molecule or a molecular ion, would lower the index most along its bonds, and can halve the birefringence, though they hardly changed a carbonate's.", "The onsets rest on HSE06's gap, which is too narrow in such crystals, and leave out excitons, which lower a real edge and so take back much of that error, or reverse it. In our two tests, that gap lay 0.3 and 0.4 eV above the measured edge of absorption.", "Coordinates of k are in the reciprocal axes of the conventional cell.", "The remaining notes are on the crystal's structure and ground state.", "In a crystal of molecules, the gap in r²SCAN+rVV10 was typically 35 to 45% narrower than by G₀W₀ in our tests."], "structure": {"cell": {"a": 6.261, "b": 7.313, "c": 11.843, "beta": 100.49}, "sites": [["C", "2a", 0.0023, 0, 0.1368], ["C", "2a", 0.0489, 0.8759, 0.4263], ["C", "2a", 0.1394, 0.8791, 0.5425], ["C", "2a", 0.1521, 0.7805, 0.3491], ["C", "2a", 0.1525, 0.1492, 0.1953], ["C", "2a", 0.242, 0.5373, 0.8732], ["C", "2a", 0.2484, 0.2136, 0.8166], ["C", "2a", 0.3016, 0.0163, 0.8502], ["C", "2a", 0.3338, 0.7878, 0.5822], ["C", "2a", 0.3454, 0.6874, 0.3899], ["C", "2a", 0.3593, 0.3559, 0.9028], ["C", "2a", 0.4364, 0.6913, 0.5062], ["H", "2a", 0.0309, 0.9805, 0.0488], ["H", "2a", 0.0578, 0.9538, 0.6014], ["H", "2a", 0.1024, 0.4481, 0.6031], ["H", "2a", 0.1258, 0.1744, 0.2827], ["H", "2a", 0.1247, 0.2782, 0.1481], ["H", "2a", 0.2068, 0.9204, 0.7907], ["H", "2a", 0.2639, -0.0119, 0.9349], ["H", "2a", 0.2747, 0.5882, 0.7908], ["H", "2a", 0.2935, 0.6417, 0.9383], ["H", "2a", 0.2925, 0.2428, 0.7329], ["H", "2a", 0.3233, 0.1122, 0.2005], ["H", "2a", 0.342, 0.3147, 0.9897], ["H", "2a", 0.4062, 0.7923, 0.6726], ["H", "2a", 0.4209, 0.6103, 0.3295], ["H", "2a", 0.4746, -0.009, 0.8536], ["H", "2a", 0.4135, 0.1186, 0.4627], ["H", "2a", 0.533, 0.3615, 0.9013], ["P", "2a", 0.0409, 0.7679, 0.197], ["O", "2a", 0.1703, 0.6416, 0.1365]], "relaxed_in": "r²SCAN+rVV10", "starting_structure": "a measured one from the Crystallography Open Database"}, "values": {"refractive_index_at_long_wavelengths": 1.7, "electronic_permittivity": 2.88, "refractive_index_at_589_nm": 1.72, "refractive_index_at_589_nm_by_polarisation": {"along b": 1.66, "at 19° from a": 1.71, "at 29° from c": 1.8}, "birefringence_at_long_wavelengths": 0.128, "birefringence_at_589_nm": 0.145, "abbe_number": 35, "onset_of_direct_absorption_at_1_per_μm_eV": 5.12, "onset_above_band_gap_eV": 0.07, "onset_of_direct_absorption_at_10_per_μm_eV": 5.3, "direct_absorption_at_589_nm_per_μm": 0, "efficiency_of_an_ideal_solar_cell_0.5_μm_thick_by_direct_absorption_percent": 0.0}, "ground_state": {"method": "r²SCAN+rVV10", "program": "dft", "energy_above_hull_meV_per_atom": 91, "magnetic_order": "none"}, "notes_on_the_results": {"notes": ["Every transition is moved up by 0.99 eV, which makes the least direct gap 5.12 eV, as in HSE06. The band gap in HSE06 is 5.04 eV, and without phonons nothing is absorbed between the two.", "The transition across r²SCAN+rVV10's least direct gap, at a point near k = (0.5, 0.41, −0.5), is weak: its Kane energy 2|p|²/m is 0.17 eV, as a mean over polarisations. Several states lie at each end, and the Kane energy is summed over those at one end. The first transition at that point whose mean Kane energy is 1 eV or more lies 0.77 eV higher.", "Some polarisation reaches 1 per μm at 5.12 eV, and at 5.32 eV all of them do, a spread of 0.20 eV. The first polarisation lies at 28° from c and the last along b, 90° apart.", "Up to 12 eV, the mean ε₂, smoothed by 0.1 eV, has peaks of 4.4 at 6.0 eV and 4.2 at 6.4 eV.", "The remaining notes are on the crystal's structure and ground state.", "Its volume ends 8% smaller than in the measured structure from which it began. The calculation leaves out thermal and zero-point expansion."]}, "run_times": {"this_property": ["HSE06 single point with band energies (62 atoms, 12 k-points, bands at 7 k-points): 34 s on 16 vCPUs (AMD EPYC).", "r²SCAN+rVV10 single point with independent-particle optics (62 atoms, 36 k-points, 18-point k-mesh for the optics, 214 bands, k·p interpolation between the k-points): 43 s on 16 vCPUs (AMD EPYC).", "r²SCAN+rVV10 single point with independent-particle optics (62 atoms, 36 k-points, 1 k-point for the optics, 90 empty bands): 34 s on 16 vCPUs (AMD EPYC).", "Together these used 30 vCPU-minutes."]}}